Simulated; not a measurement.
{"material": "amorphous SiO₂/largely crystalline HfO₂ with an oxide layer of 50% In and 50% Nb", "family": "dipole layers between amorphous silica and largely crystalline hafnia", "design": {"dopant": "Nb", "codopant": "In", "share": 50}, "added_cations_1e14_per_cm2": {"In": 3.63, "Nb": 3.63}, "method": "Learned potentials made this structure. NEP89 quenched the two films, and PET-MAD relaxed them, and then, with every mass set to 25 u, melted the middle of the stack at 5000 K, held it at 3200 K for 4.5 ps, cooled it to 1400 K in 9 ps and then to 100 K, and relaxed it. r²SCAN at 500 eV (PAW, Γ point, dipole correction) then relaxed it for up to 12 steps, towards 0.12 eV/Å. Atoms tagged 0 stayed where the potentials put them, and those tagged 2 moved as one body. The undoped stacks' and crystalline oxides' values were calculated beforehand in the DFT code, with the same PAW files. A threshold shift is the vacuum step of a blank, which is the same stack with a layer of HfO₂, less this stack's.", "check_against_measurements": "This method missed its check: for six elements, differences between mean shifts were 0.32 V off, where 0.25 was allowed and predicting no change gives 0.44. That supports a large change's direction, and not its size. The other quantities are unchecked. No measured shift was compared for In. No measured shift was compared for Nb.", "limits": "There is no silicon channel, gate metal or fixed charge, and the layer was put at the interface by hand. The potentials have no explicit long-range electrostatics. PET-MAD's energies favour large dipoles more than r²SCAN's do, so it probably exaggerates differences between layers. The slab's free faces can set its gap. The melt's height is fixed by an assumed volume for each oxide, which the added thickness mostly repeats.", "note": "This is one small glass. Its step scatters from glass to glass by 0.6 to 1.2 V, depending on the layer, so only the mean of many is a prediction. A state's shares are as the DFT code divides it among the atoms, and another division would give other shares.", "zero_of_the_shifts": "The blank only adds HfO₂ to HfO₂, which should shift nothing, yet its vacuum step lies 0.26 ± 0.05 V from that of the stack with no layer, for an unknown cause. So the zero of these shifts is unsure by about that much, and those from the blank were mostly more negative than the measured ones. This layer's mean shift is negative from the blank and positive from the stack with no layer, so the calculation doesn't show which way it moves a threshold.", "threshold_shift_of_all_cells_V": {"mean": -0.036, "standard_error": 0.068, "cells": 126, "mean_from_the_stack_with_no_layer": 0.229}, "r2SCAN": {"vacuum_step_hafnia_less_silica_eV": -0.983, "slab_gap_eV": 3.423, "highest_filled_state_shares": {"O": 0.96, "Si": 0.0, "Hf": 0.04, "In": 0.0, "Nb": 0.0}, "lowest_empty_state_shares": {"O": 0.43, "Si": 0.01, "Hf": 0.04, "In": 0.24, "Nb": 0.29}, "threshold_shift_V": 0.099, "largest_force_left_eV_per_angstrom": 0.07, "dopants": {"In": {"effective_coordination_number": 4.17, "oxygen_bond_angstrom": 2.085, "share_of_its_oxygens_on_Si": 0.28, "share_of_its_oxygens_on_Hf": 0.72}, "Nb": {"effective_coordination_number": 4.83, "oxygen_bond_angstrom": 1.926, "share_of_its_oxygens_on_Si": 0.1, "share_of_its_oxygens_on_Hf": 0.75}}, "Si_O_Si_bridges": 42, "oxygens_on_one_Si": 12, "O_O_bonds": 0}, "structure_from_the_learned_potentials": {"cell_angstrom": [10.5, 10.5, 29.0], "elements": "O Si O O O O Si O O O Si O O Si O O Si Si Si O O Si O O O Si Si O Si O O O Si O O Si Si O O Si O Si O Si O O O O Si Si O O Si O O Si O O Si O O O O O O O Si O O O Si O O O Hf O O O O O Hf O O Hf O O Hf O O O Hf O O O Hf O O O Hf O Hf O O O O O O O O O O O Hf O O Hf Hf Hf O O Hf O O Hf Hf Hf Hf Hf Hf Hf O O O Hf Hf Hf O O O O O O Hf O O O In O Nb Nb O O Nb O O In O Nb O In O O O O In O O O", "tags": "010010001011001101110100101100110100100110001000000100100001011101101111112212221112112212212112212111222112122222112122222121222111111121111212111111111111111111111111", "positions_angstrom": [[7.891, 5.193, 6.166], [9.182, 1.788, 10.301], [6.822, 0.282, 7.896], [1.609, 0.13, 7.846], [2.008, 1.32, 10.036], [0.536, 1.276, 5.725], [8.693, 3.921, 6.83], [8.406, 7.182, 7.867], [5.938, 7.005, 11.901], [0.491, 7.145, 7.76], [8.718, 4.681, 9.965], [7.71, 1.86, 9.699], [2.058, 3.404, 5.216], [9.74, 7.282, 8.806], [9.625, 6.089, 9.989], [7.19, 9.181, 9.793], [4.563, 2.6, 8.105], [0.552, 7.407, 16.653], [2.443, 8.132, 11.25], [7.238, 5.037, 10.566], [5.439, 8.671, 7.599], [8.655, 9.322, 10.51], [3.94, 5.146, 5.078], [1.858, 6.798, 5.487], [3.017, 7.849, 9.746], [4.308, 0.776, 5.776], [5.754, 5.691, 10.95], [0.878, 8.06, 11.508], [6.03, 9.64, 8.75], [7.02, 7.79, 5.693], [5.622, 9.592, 12.242], [4.167, 1.286, 11.688], [7.302, 1.797, 8.162], [9.743, 8.782, 9.407], [4.41, 7.724, 5.332], [0.564, 7.515, 6.163], [5.886, 8.175, 13.007], [9.622, 7.086, 5.536], [4.414, 2.258, 5.027], [3.166, 2.163, 10.738], [9.124, 0.331, 11.065], [1.221, 1.483, 8.649], [6.127, 2.892, 8.202], [3.434, 6.524, 5.813], [4.675, 4.774, 11.736], [3.928, 3.719, 7.15], [5.436, 10.142, 5.419], [4.317, 1.161, 7.368], [8.194, 6.815, 6.287], [3.628, 3.622, 5.561], [8.135, 2.38, 6.878], [8.314, 0.827, 18.286], [0.884, 2.815, 6.145], [3.536, 6.479, 7.423], [10.172, 1.569, 9.05], [1.424, 10.497, 6.225], [8.848, 4.271, 8.391], [2.868, 0.084, 5.488], [5.616, 8.594, 5.982], [9.364, 3.372, 10.821], [0.703, 9.109, 5.906], [0.772, 4.507, 16.256], [2.571, 5.41, 9.963], [4.85, 10.186, 9.734], [10.112, 3.799, 6.057], [3.992, 2.846, 9.575], [3.524, 6.424, 9.072], [1.507, 2.741, 7.662], [5.078, 6.157, 9.525], [8.655, 8.239, 11.675], [4.492, 10.218, 11.31], [3.055, 9.571, 11.656], [9.135, 3.368, 17.625], [6.61, 3.174, 16.958], [10.189, 0.628, 22.443], [8.441, 10.012, 22.156], [10.3, 0.756, 20.253], [6.689, 9.69, 23.968], [8.44, 7.288, 21.964], [8.437, 2.038, 21.957], [2.667, 5.149, 11.95], [3.854, 6.307, 15.796], [5.192, 0.765, 18.121], [4.938, 8.542, 23.545], [10.315, 5.974, 20.241], [9.979, 0.804, 16.429], [1.438, 8.544, 23.549], [1.437, 4.766, 22.159], [1.202, 6.539, 17.952], [4.938, 10.013, 22.154], [8.438, 3.289, 23.543], [2.834, 4.419, 14.062], [8.439, 4.763, 22.157], [7.286, 8.206, 13.773], [6.843, 10.075, 17.772], [3.19, 1.997, 23.912], [3.193, 7.248, 23.921], [9.804, 8.223, 14.338], [6.688, 5.877, 22.448], [0.508, 8.968, 17.024], [8.592, 7.218, 19.873], [8.806, 5.91, 13.924], [4.936, 4.765, 22.157], [6.685, 7.249, 23.916], [6.687, 1.997, 23.911], [8.908, 2.889, 14.908], [9.557, 6.764, 16.591], [4.934, 7.29, 21.961], [8.46, 5.64, 18.645], [4.936, 2.039, 21.957], [10.185, 1.996, 23.916], [1.438, 10.014, 22.156], [3.188, 0.628, 22.442], [1.435, 7.292, 21.966], [8.195, 8.849, 18.78], [5.014, 2.007, 16.44], [8.44, 8.542, 23.547], [9.986, 7.203, 12.66], [3.187, 9.69, 23.969], [1.435, 2.041, 21.959], [4.937, 3.289, 23.542], [10.19, 9.688, 23.972], [10.186, 7.246, 23.925], [5.253, 7.604, 16.557], [10.188, 5.879, 22.451], [1.433, 1.811, 19.86], [1.436, 3.292, 23.545], [6.69, 0.626, 22.441], [3.187, 5.88, 22.449], [9.961, 10.11, 18.572], [3.648, 8.856, 16.649], [3.124, 0.792, 20.157], [6.805, 6.199, 15.847], [4.808, 7.217, 19.813], [1.51, 7.284, 19.888], [3.5, 10.162, 18.339], [6.687, 4.438, 23.97], [6.677, 6.571, 20.343], [5.374, 8.767, 18.541], [3.133, 0.978, 16.631], [3.179, 6.09, 20.323], [10.188, 4.437, 23.973], [10.36, 4.811, 18.212], [3.186, 4.438, 23.972], [4.828, 1.831, 14.528], [1.779, 9.912, 14.608], [2.89, 8.182, 14.615], [7.04, 8.651, 16.356], [2.677, 4.907, 15.841], [1.361, 0.589, 15.94], [0.658, 5.357, 12.751], [3.033, 8.539, 19.523], [8.419, 2.062, 16.49], [3.013, 7.116, 12.441], [5.192, 6.206, 18.098], [6.856, 5.042, 17.57], [10.416, 8.525, 19.803], [8.248, 7.388, 15.15], [2.429, 3.062, 11.857], [10.203, 4.367, 14.352], [3.716, 3.657, 16.679], [4.901, 8.103, 14.307], [1.391, 0.476, 18.222], [1.362, 2.074, 14.789], [3.127, 2.278, 13.689], [1.439, 6.912, 15.378], [6.88, 0.884, 16.123], [1.09, 3.579, 19.095]]}, "structure_after_r2SCAN": {"cell_angstrom": [10.5, 10.5, 29.0], "elements": "O Si O O O O Si O O O Si O O Si O O Si Si Si O O Si O O O Si Si O Si O O O Si O O Si Si O O Si O Si O Si O O O O Si Si O O Si O O Si O O Si O O O O O O O Si O O O Si O O O Hf O O O O O Hf O O Hf O O Hf O O O Hf O O O Hf O O O Hf O Hf O O O O O O O O O O O Hf O O Hf Hf Hf O O Hf O O Hf Hf Hf Hf Hf Hf Hf O O O Hf Hf Hf O O O O O O Hf O O O In O Nb Nb O O Nb O O In O Nb O In O O O O In O O O", "tags": "010010001011001101110100101100110100100110001000000100100001011101101111112212221112112212212112212111222112122222112122222121222111111121111212111111111111111111111111", "positions_angstrom": [[7.891, 5.193, 6.166], [9.21, 1.778, 10.275], [6.822, 0.282, 7.896], [1.609, 0.13, 7.846], [1.968, 1.367, 10.075], [0.536, 1.276, 5.725], [8.693, 3.921, 6.83], [8.406, 7.182, 7.867], [6.18, 7.044, 11.828], [0.491, 7.145, 7.76], [8.823, 4.654, 9.959], [7.731, 1.89, 9.693], [2.058, 3.404, 5.216], [9.74, 7.282, 8.806], [9.717, 6.076, 9.978], [7.208, 9.171, 9.774], [4.563, 2.6, 8.105], [1.068, 7.494, 16.586], [2.661, 8.13, 11.188], [7.382, 5.014, 10.584], [5.439, 8.671, 7.599], [8.696, 9.331, 10.446], [3.94, 5.146, 5.078], [1.858, 6.798, 5.487], [3.313, 7.882, 9.716], [4.308, 0.776, 5.776], [5.935, 5.715, 10.912], [1.088, 7.977, 11.264], [6.03, 9.64, 8.75], [7.02, 7.79, 5.693], [5.775, 9.607, 12.25], [4.264, 1.294, 11.693], [7.302, 1.797, 8.162], [9.758, 8.819, 9.312], [4.41, 7.724, 5.332], [0.564, 7.515, 6.163], [6.226, 8.19, 12.958], [9.622, 7.086, 5.536], [4.414, 2.258, 5.027], [3.188, 2.139, 10.761], [9.147, 0.327, 11.035], [1.221, 1.483, 8.649], [6.127, 2.892, 8.202], [3.434, 6.524, 5.813], [4.893, 4.791, 11.72], [3.928, 3.719, 7.15], [5.436, 10.142, 5.419], [4.317, 1.161, 7.368], [8.194, 6.815, 6.287], [3.628, 3.622, 5.561], [8.135, 2.38, 6.878], [8.906, 0.886, 18.272], [0.884, 2.815, 6.145], [3.536, 6.479, 7.423], [10.158, 1.541, 8.993], [1.424, 10.497, 6.225], [8.848, 4.271, 8.391], [2.868, 0.084, 5.488], [5.616, 8.594, 5.982], [9.472, 3.346, 10.789], [0.703, 9.109, 5.906], [1.232, 4.59, 16.254], [2.75, 5.446, 9.954], [4.905, 10.236, 9.748], [10.112, 3.799, 6.057], [3.987, 2.81, 9.573], [3.699, 6.429, 9.049], [1.507, 2.741, 7.662], [5.259, 6.129, 9.467], [8.798, 8.202, 11.553], [4.623, 10.227, 11.338], [3.187, 9.581, 11.657], [9.653, 3.471, 17.654], [7.194, 3.241, 16.887], [10.928, 0.687, 22.385], [9.181, 10.071, 22.098], [11.001, 0.827, 20.198], [7.429, 9.749, 23.91], [9.179, 7.347, 21.906], [9.176, 2.098, 21.899], [2.901, 5.171, 11.927], [4.314, 6.292, 15.924], [5.843, 0.812, 18.047], [5.678, 8.601, 23.487], [11.009, 6.008, 20.201], [10.635, 0.932, 16.525], [2.177, 8.603, 23.491], [2.177, 4.824, 22.101], [1.692, 6.622, 17.884], [5.677, 10.072, 22.095], [9.177, 3.348, 23.485], [3.253, 4.514, 14.025], [9.178, 4.822, 22.098], [7.64, 8.296, 13.686], [7.466, 10.114, 17.703], [3.929, 2.056, 23.854], [3.932, 7.307, 23.863], [10.211, 8.252, 14.059], [7.428, 5.936, 22.389], [1.117, 9.07, 16.915], [9.296, 7.304, 19.814], [9.159, 5.941, 13.857], [5.675, 4.824, 22.099], [7.424, 7.308, 23.858], [7.427, 2.056, 23.852], [9.495, 2.912, 14.905], [10.023, 7.033, 16.443], [5.674, 7.348, 21.903], [9.154, 5.794, 18.532], [5.675, 2.098, 21.898], [10.924, 2.055, 23.857], [2.177, 10.073, 22.098], [3.927, 0.687, 22.383], [2.174, 7.35, 21.908], [8.849, 8.926, 18.725], [5.634, 2.046, 16.334], [9.179, 8.6, 23.489], [10.208, 7.164, 12.445], [3.926, 9.749, 23.911], [2.174, 2.1, 21.901], [5.676, 3.348, 23.484], [10.929, 9.747, 23.914], [10.925, 7.305, 23.867], [5.773, 7.613, 16.519], [10.927, 5.938, 22.392], [2.161, 1.84, 19.816], [2.176, 3.351, 23.487], [7.429, 0.685, 22.383], [3.926, 5.939, 22.391], [10.598, 10.206, 18.533], [4.166, 8.848, 16.638], [3.85, 0.832, 20.109], [7.323, 6.251, 15.771], [5.504, 7.259, 19.773], [2.198, 7.323, 19.828], [4.171, 10.19, 18.296], [7.427, 4.497, 23.912], [7.397, 6.637, 20.287], [6.0, 8.808, 18.476], [3.813, 0.957, 16.553], [3.881, 6.131, 20.257], [10.927, 4.496, 23.914], [10.992, 4.809, 18.233], [3.926, 4.497, 23.914], [5.412, 1.978, 14.416], [2.363, 9.994, 14.527], [3.317, 8.196, 14.552], [7.544, 8.713, 16.265], [3.167, 4.9, 15.835], [2.004, 0.599, 15.946], [0.953, 5.377, 12.672], [3.71, 8.573, 19.503], [9.019, 2.114, 16.501], [3.237, 7.153, 12.402], [5.861, 6.231, 18.077], [7.544, 5.101, 17.509], [11.111, 8.582, 19.714], [8.698, 7.495, 15.041], [2.597, 3.09, 11.913], [10.632, 4.495, 14.364], [4.238, 3.617, 16.569], [5.308, 7.996, 14.29], [2.091, 0.504, 18.19], [1.982, 2.127, 14.881], [3.65, 2.387, 13.665], [1.903, 6.933, 15.306], [7.52, 0.929, 16.057], [1.79, 3.596, 19.032]]}, "run_times": ["melt and quench of 2 cells with the learned potential PET-MAD, 64 runs (168 atoms): 4,223 to 6,777 s each on 4 vCPUs (AMD EPYC).", "r²SCAN relaxation, 127 runs (168 atoms): 143 to 1,041 s each on 16 vCPUs (AMD EPYC, Intel Xeon).", "HSE06 single point, 4 runs (168 atoms): 606 to 761 s each on 16 vCPUs (AMD EPYC, Intel Xeon)."]}